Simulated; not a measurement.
{"formula": "HfGeO4", "space_group": "I4_1/a", "property": "relaxed structure and ground state", "method": {"name": "revPBE", "program": "dft", "in_general": "The crystal is relaxed with density functional theory in a plane-wave PAW code, using revPBE, a GGA functional, with spin. DFT starts from a learned potential's guess (PET-MAD or PET-OMat) where that lies near the starting structure, and from the starting structure too where the guess goes far. A few collinear magnetic orders are tried wherever a moment survives, and the relaxation keeps the starting symmetry unless such an order lowers it. All this is at 0 K, for perfectly ordered crystals, without zero-point energy, spin–orbit coupling, a Hubbard U or long-range dispersion forces."}, "structure": {"origin_choice": 2, "cell": {"a": 4.922, "c": 10.725}, "sites": [["Hf", "4a", 0, 0.25, 0.125], ["Ge", "4b", 0, 0.25, 0.625], ["O", "16f", 0.1744, 0.0192, 0.2938]], "relaxed_in": "revPBE", "starting_structure": "a measured one from the Crystallography Open Database", "before_relaxation": {"space_group": "I4_1/a", "origin_choice": 2, "cell": {"a": 4.862, "c": 10.497}, "sites": [["Hf", "4a", 0, 0.25, 0.125], ["Ge", "4b", 0, 0.25, 0.625], ["O", "16f", 0.1739, 0.0178, 0.2919]]}}, "values": {"volume_Å3_per_atom": 10.83, "density_g_per_cm3": 8.05, "formation_energy_eV_per_atom": -2.354, "band_gap_eV": 3.99, "least_direct_gap_eV": 3.99, "magnetic_order": "none"}, "measured": ["Measured at an unlisted temperature: a = 4.862 Å and c = 10.497 Å (Ennaciri et al., Journal of the Less Common Metals, 1986; COD 1001684). The relaxed volume is 4.7% larger. In the measured cell, the relaxed fractional coordinates put every atom within 0.03 Å of its measured place."], "notes_on_the_results": {"notes": ["Relaxed HfGeO₄: space group I4_1/a, 12 atoms in the primitive cell, 10.83 Å³ per atom, 8.05 g/cm³", "Neighbours: Hf has 8 O (4 at 2.15 and 4 at 2.30 Å) [HfO₈ triangular dodecahedron]. Ge has 4 O at 1.80 Å [GeO₄ tetrahedron, angles 103 to 122°]. O has 1 Ge at 1.80 Å and 2 Hf at 2.15 and 2.30 Å. The shortest Hf–Ge distance is 3.48 Å, Hf–Hf 3.64 Å and Ge–Ge 3.64 Å.", "Formation energy: −2.354 eV per atom, from hcp Hf (space group P6_3/mmc), Ge (space group Fd-3m) and O₂ molecules.", "Magnetism: no moments survive from a start with parallel spins.", "Band gap (revPBE): 3.99 eV, direct, at Γ."]}, "run_times": {"this_calculation": ["revPBE single point, 2 runs (12 atoms): 6 s (75 k-points, spin-polarised) and 8 s (288 k-points) on 4 vCPUs (AMD EPYC).", "revPBE relaxation (12 atoms, 75 k-points, 6 steps): 8 s on 4 vCPUs (AMD EPYC).", "revPBE single point with band energies, 2 runs (12 atoms, 75 k-points): 6 s (bands at 3 k-points) and 9 s (bands at 80 k-points) on 4 vCPUs (AMD EPYC).", "Together these used 2.5 vCPU-minutes."]}}